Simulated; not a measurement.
{"material": "amorphous As₂₄Se₇₆", "family": "selector and phase-change alloys", "design": {"base": "Se", "second": "As", "second_percent": 24, "third": null, "third_percent": 0, "fourth": null, "fourth_percent": 0}, "nominal_atomic_percent": {"As": 24.0, "Se": 76.0}, "method": "A learned potential (a NEP) cooled 6 melts of about 100 atoms (starting temperature 1200 K) at 0.7 K/ps, under 0.3 GPa, and another, PET-MAD, annealed them. r²SCAN+rVV10 then relaxed each glass's atoms and volume at 0 K. The melts were cooled under a load, which was chosen to bring six trial glasses near their measured densities. So fast a quench leaves more disorder than a real glass has, and the composition may really crystallise or unmix. VASP then calculated the cells in r²SCAN+rVV10 at one k-point, without spin. A cell counts as relaxed if no force is over 0.15 eV/Å. A learned potential proposes how the ions follow a strain or a field, and directions in which it slides are pinned. That can leave one cell's modulus a fifth too high. The moduli are Voigt's averages, an upper bound. Neighbours are counted within 0.4 Å of the sum of their covalent radii but not across four-membered rings, and their means are over the atoms. The mean bond length averages each kind of bond's median. The formation energy is from the elements' crystals and molecules, whose runs had their own cutoff and k-meshes, with no correction. The electrons' responses are plain r²SCAN's. The spectrum is of independent electrons on a finer mesh, with the empty bands raised by HSE06's shift. Tauc's line is fitted where α is 100,000 to 400,000 per cm. The index is at 1550 nm, from that spectrum alone. The index leaves out the defects' absorption, below the Tauc gap or under 0.25 eV in r²SCAN. A nearly gapless cell's index can be a fifth from the others'.", "check_against_measurements": {"summary": "Against measurements on chalcogenide films and glasses, this method's mean error, and its root-mean-square error in a change, were: density 3% low and 4% (32 cases, and 1 with no value); Young's modulus 14% low and 20% (32 cases); index 7% high and 11% (18 cases); dielectric constant κ 4% high and 24% (8 cases, and 2 with no value); Tauc gap 22% low and 29% (27 cases). Over amorphous materials of all sorts, they were 1% high and 2% for 50 bond lengths, and 1% high and 13% for 53 coordination numbers. Between like materials the Tauc gap did no better than predicting no change. There were too few cases to judge dielectric constant κ. No formation energy or thermal conductivity was compared.", "properties": {"density": {"bar": "met", "least_change_taken_as_resolved": "10%"}, "Young's modulus": {"bar": "missed, with an error in a change of 20%, against a bar of 13% and 44% for predicting no change", "least_change_taken_as_resolved": "22%"}, "refractive index": {"bar": "missed, with an error in a change of 11%, against a bar of 3.5% and 22% for predicting no change", "least_change_taken_as_resolved": "13%"}, "mean bond length": {"bar": "missed, with an error in a change of 2.7% among films, against a bar of 2% and 22% for predicting no change", "least_change_taken_as_resolved": "4%"}, "mean coordination number": {"bar": "missed, with an error in a change of 13% (15% among films), against a bar of 10% and 69% for predicting no change", "least_change_taken_as_resolved": "17%"}}, "failed": {"Tauc gap, between like materials": "an error in a change of 29%, against a bar of 9% and 24% for predicting no change"}}, "remarks": ["Tauc's line is fitted to the cells' mean r²SCAN spectrum of independent electrons, raised by that much, where α is 100,000 to 400,000 cm⁻¹."], "density_g_per_cm3": {"mean": 4.328, "standard_error": 0.02, "cells": 6}, "youngs_modulus_gpa": {"mean": 12.688, "standard_error": 0.299, "cells": 6}, "refractive_index": {"mean": 2.761, "standard_error": 0.031, "cells": 4}, "static_dielectric_constant": {"mean": 9.118, "standard_error": 0.359, "cells": 2}, "tauc_gap_ev": {"mean": 1.5, "standard_error": 0.019, "cells": 4}, "mean_coordination": {"mean": 2.233, "standard_error": 0.004, "cells": 6}, "mean_bond_length_angstrom": {"mean": 2.403, "standard_error": 0.001, "cells": 6}, "formation_energy_ev_per_atom": {"mean": 0.017, "standard_error": 0.002, "cells": 6}, "reuss_lower_bound_on_youngs_modulus_gpa": 10.849, "neighbours": {"As": {"Se": {"number": 2.986, "median_distance_angstrom": 2.429}}, "Se": {"As": {"number": 0.943, "median_distance_angstrom": 2.429}, "Se": {"number": 1.048, "median_distance_angstrom": 2.356}}}, "spectrum": {"note": "Near and below the gap it includes the defect states that so fast a quench leaves.", "photon_energy_ev": [0.5, 1.0, 1.5, 2.0, 2.5, 3.0, 3.5, 4.0, 4.5], "epsilon_2": [0.0, 1.868, 0.701, 1.524, 4.617, 7.01, 8.715, 9.221, 8.794]}, "notes_on_the_results": {"remarks": ["Cell 1 gave no response to a field. Its gap in r²SCAN is under 0.25 eV, which is too narrow for a finite field.", "Cell 2 gave no response to a field. Its gap in r²SCAN is under 0.25 eV, which is too narrow for a finite field.", "HSE06's highest filled and lowest empty levels at Γ, which may be a defect's, lie 0.29, 0.21, 1.79, 1.79 eV apart in the cells. It puts the six levels on each side of the gap 0.51 eV further apart, on average, than r²SCAN does.", "The cells' own indices are 2.759, 2.841, 2.756, 2.688, and those cells' mean density is 4.324 g/cm³."]}, "run_times": ["melt and quench on a learned NEP in LAMMPS, and an anneal on PET-MAD-S 1.6, 6 runs (100 atoms): 1,213 to 1,330 s each on 4 vCPUs (AMD EPYC).", "r²SCAN+rVV10 relaxation in VASP, 6 runs (100 atoms): 303 to 1,283 s each on 16 vCPUs (AMD EPYC, Intel Xeon).", "r²SCAN response to a field in VASP, with no result, 2 runs: 147 to 191 s each on 16 vCPUs (AMD EPYC).", "r²SCAN+rVV10 elastic constants in VASP, 6 runs (100 atoms): 637 to 1,432 s each on 16 vCPUs (AMD EPYC, Intel Xeon).", "HSE06 levels in VASP, 4 runs (100 atoms): 144 to 265 s each on 16 vCPUs (AMD EPYC, Intel Xeon).", "r²SCAN optical spectrum in VASP, 4 runs (100 atoms): 386 to 836 s each on 16 vCPUs (AMD EPYC, Intel Xeon).", "r²SCAN response to a field in VASP, 2 runs (100 atoms): 2,040 to 2,509 s each on 16 vCPUs (AMD EPYC).", "r²SCAN+rVV10 force constants in VASP, 2 runs (100 atoms): 446 to 578 s each on 16 vCPUs (AMD EPYC, Intel Xeon)."]}